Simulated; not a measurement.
{"formula": "Li3ScP2", "space_group": "P-3m1", "property": "relaxed structure and formation energy", "method": {"name": "r²SCAN", "program": "dft", "known_error": "On compounds other than oxides and halides in our tests, it missed measured formation enthalpies by 0.06 eV per atom and volumes by 1.6% on average. Its competing phases and elements may have used any of our builds. Put on one zero, their energies agreed within 0.13 meV per atom in nine of ten, but about one magnetic run in fifty ended in another state."}, "notes": ["A learned potential took the relaxation's first steps, and DFT finished it. No distortion of lower symmetry was looked for, except any that an order of spins or orbitals brings, so the crystal may be unstable against one.", "The hull is built from a list of measured and predicted phases of these elements, in the same method. Most of those were relaxed by a learned potential and then loosely by DFT, which in a few left the potential's cell as it was.", "In our tests the cohesive energies of 22 transition metals missed by 0.4 eV per atom on average, and a compound carries its elements' errors in proportion.", "A label such as Li1 counts that element's sites, in the structure's order.", "Our list of phases has no other structure of this formula, so none was compared."], "caution": "Some of these results are doubtful; see the notes after them.", "structure": {"cell": {"a": 4, "c": 6.326}, "sites": [["Li", "1a", 0, 0, 0], ["Li", "2d", "1/3", "2/3", 0.1559], ["Sc", "1b", 0, 0, 0.5], ["P", "2d", "1/3", "2/3", 0.7405]], "relaxed_in": "r²SCAN", "before_relaxation": {"source": "a calculated one, made by putting other elements into a structure from the Materials Project or the Crystallography Open Database and relaxing it with the learned potential PET-OMat", "space_group": "P-3m1", "cell": {"a": 4.015, "c": 6.323}, "sites": [["Li", "1a", 0, 0, 0], ["Li", "2d", "1/3", "2/3", 0.1578], ["Sc", "1b", 0, 0, 0.5], ["P", "2d", "1/3", "2/3", 0.7393]]}}, "values": {"formation_energy_eV_per_atom": -1.068, "energy_above_hull_meV_per_atom": 29, "cohesive_energy_eV_per_atom": 3.66, "band_gap_eV": 0.12, "gap_is_direct": false, "least_direct_gap_eV": 1.13, "density_g_per_cm3": 2.42, "volume_Å3_per_atom": 14.61, "magnetic_order": "none", "dimensions_of_bonding": 3, "is_polar": false, "nearest_neighbours_Å": {"Li–P": 2.4, "Li–Li": 2.51, "Sc–P": 2.77}, "neighbours": {"Li1": "6 Li at 2.51 Å, 6 P at 2.83 Å and 2 Sc at 3.16 Å", "Li2": "4 P (3 at 2.40 and 1 at 2.63 Å), 3 Li at 2.51 Å and 3 Sc at 3.17 Å [LiP₄ tetrahedron, angles 106 to 113°; 3 more Li at 3.04 Å]", "Sc": "6 P at 2.77 Å and 8 Li (2 at 3.16 and 6 at 3.17 Å) [ScP₆ octahedron]", "P": "7 Li (3 at 2.40, 1 at 2.63 and 3 at 2.83 Å) and 3 Sc at 2.77 Å"}, "lowest_mixture_of_other_formulas": [{"formula": "Li3P", "space_group": "P6_3/mmc", "share_of_atoms": 0.667, "formation_energy_eV_per_atom": -0.799, "structure_is_from": "the Materials Project"}, {"formula": "ScP", "space_group": "Fm-3m", "share_of_atoms": 0.333, "formation_energy_eV_per_atom": -1.693, "structure_is_from": "the Materials Project"}], "energy_above_that_mixture_meV_per_atom": 29}, "notes_on_the_results": {"notes": ["With a gap as narrow as this crystal's, r²SCAN can put the wrong valley lowest, as it does in Ge.", "Through its 6 P, Li1 shares faces with 6 Li and 2 Sc, edges with 6 Li, and corners with 6 Li (Li–P–Li 129°) and 12 Sc. Through its 4 P, Li2 shares faces with 3 Li, edges with 3 Li and 3 Sc, and corners with 9 Li (Li–P–Li 113 to 129°) and 6 Sc. Through its 6 P, Sc shares faces with 2 Li, edges with 6 Li and 6 Sc, and corners with 24 Li.", "The formation energy is relative to bcc Li, hcp Sc (ferromagnetic in r²SCAN, unlike the real metal; the moments lower that metal by about 40 meV per Sc atom) and black P (measured enthalpies usually start from red P or else from white P, which lies higher).", "No moments survive from a start with parallel spins.", "The band gap is indirect, from Γ to L. The least direct gap lies at Γ.", "In r²SCAN, a gap as narrow as this crystal's is often half the real one, or less."]}, "run_times": {"relaxation_and_ground_state": ["The learned potential PET-MAD, first guess at the structure, which DFT may not use (6 atoms): 11 s on 4 vCPUs (AMD EPYC).", "r²SCAN single point, 5 runs (6 atoms): from 5 s (576 k-points) to 10 s (144 k-points, spin-polarised) on 4 vCPUs (Intel Xeon), summing to 36 s.", "r²SCAN relaxation (6 atoms, 450 k-points, 5 steps): 12 s on 4 vCPUs (Intel Xeon).", "r²SCAN single point with band energies, 2 runs (6 atoms, 288 k-points): 12 s (bands at 193 k-points) and 14 s (bands at 26 k-points) on 4 vCPUs (Intel Xeon).", "Together these used 5.7 vCPU-minutes."]}}